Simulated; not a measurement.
{"series": "Defects on Zr's site in monoclinic ZrO2, at a charge of 0, as scatterers of heat", "what_changes": "the guest", "about": "These values are gathered from the members' own records, and the series may have further members that aren't given here. A pair of members is compared in the methods that have both. The methods disagree on it if two put it in opposite orders, each by more than any stated margin, and it's otherwise too close to tell if one is within that margin. Signs are counted likewise. A percentage is null where the mean size is within the margin. Agreement between methods doesn't show that they're right.", "quantities": [{"quantity": "the thermal resistivity that 1e20 defects per cm³ add at 300 K, in m K/kW", "methods_and_checks": ["Each value is from VASP's force constants in that method, our T-matrix for one defect, and phono3py's Boltzmann equation, with our own sum over the three lowest branches. HSE06 and PBEsol take part of their force constants from r²SCAN, so the three aren't independent. Scattering by free carriers is left out, and for dopants that give them the measured added resistivity is typically four times r²SCAN's. For other impurities r²SCAN's is typically off by a factor of 1.6, either way. Both missed our pass mark of 1.5. Defects nearly always lower the conductivity, so the tally of signs says little here."], "members": [{"member": "C", "note": "In r²SCAN the guest has moved 1.3 Å off the site of the Zr that it replaces, so it isn't a plain substitution, and is more like an interstitial beside a vacancy.", "r²SCAN": 29.5, "HSE06": 28.8, "PBEsol": 29.2}, {"member": "Si", "note": "In r²SCAN the guest has moved 0.5 Å off the site of the Zr that it replaces, so it isn't a plain substitution.", "r²SCAN": 22.8, "HSE06": 23.5, "PBEsol": 25.2}, {"member": "Ge", "r²SCAN": 12.3, "HSE06": 14.0, "PBEsol": 8.8}, {"member": "Sn", "r²SCAN": 8.43, "HSE06": 9.92, "PBEsol": 5.56}], "agreement": {"all methods": {"on_each_member's_sign": {"agree": 4, "disagree": 0}, "on_each_pair's_order": {"agree": 6, "disagree": 0}}, "HSE06 against r²SCAN": {"on_each_member's_sign": {"agree": 4, "disagree": 0}, "on_each_pair's_order": {"agree": 6, "disagree": 0}, "mean_difference": 0.797, "mean_absolute_difference_as_percent_of_the_mean_size": 6.3, "mean_absolute_difference_in_changes_between_members_as_percent_of_their_mean_size": 10.8}, "PBEsol against r²SCAN": {"on_each_member's_sign": {"agree": 4, "disagree": 0}, "on_each_pair's_order": {"agree": 6, "disagree": 0}, "mean_difference": -1.07, "mean_absolute_difference_as_percent_of_the_mean_size": 12.4, "mean_absolute_difference_in_changes_between_members_as_percent_of_their_mean_size": 27.5}}}, {"quantity": "the fall in the conductivity, as a mean over directions, at 300 K with 1e20 defects per cm³, in per cent", "methods_and_checks": ["Each value is from VASP's force constants in that method, our T-matrix for one defect, and phono3py's Boltzmann equation, with our own sum over the three lowest branches. HSE06 and PBEsol take part of their force constants from r²SCAN, so the three aren't independent. Scattering by free carriers is left out, and for dopants that give them the measured added resistivity is typically four times r²SCAN's. For other impurities r²SCAN's is typically off by a factor of 1.6, either way. Both missed our pass mark of 1.5. Defects nearly always lower the conductivity, so the tally of signs says little here."], "members": [{"member": "C", "note": "In r²SCAN the guest has moved 1.3 Å off the site of the Zr that it replaces, so it isn't a plain substitution, and is more like an interstitial beside a vacancy.", "r²SCAN": 24.3, "HSE06": 23.6, "PBEsol": 24.0}, {"member": "Si", "note": "In r²SCAN the guest has moved 0.5 Å off the site of the Zr that it replaces, so it isn't a plain substitution.", "r²SCAN": 19.9, "HSE06": 20.1, "PBEsol": 21.5}, {"member": "Ge", "r²SCAN": 11.8, "HSE06": 13.1, "PBEsol": 8.7}, {"member": "Sn", "r²SCAN": 8.4, "HSE06": 9.6, "PBEsol": 5.7}], "agreement": {"margin": 1.0, "all methods": {"on_each_member's_sign": {"agree": 4, "disagree": 0}, "on_each_pair's_order": {"agree": 6, "disagree": 0}}, "HSE06 against r²SCAN": {"on_each_member's_sign": {"agree": 4, "disagree": 0}, "on_each_pair's_order": {"agree": 6, "disagree": 0}, "mean_difference": 0.5, "mean_absolute_difference_as_percent_of_the_mean_size": 5.3, "mean_absolute_difference_in_changes_between_members_as_percent_of_their_mean_size": 12.5}, "PBEsol against r²SCAN": {"on_each_member's_sign": {"agree": 4, "disagree": 0}, "on_each_pair's_order": {"agree": 6, "disagree": 0}, "mean_difference": -1.13, "mean_absolute_difference_as_percent_of_the_mean_size": 12.0, "mean_absolute_difference_in_changes_between_members_as_percent_of_their_mean_size": 29.6}}}, {"quantity": "the guest's mean stiffness against being moved alone, as a change in per cent from that of the atom that it replaces", "methods_and_checks": ["Each value is from VASP's force constants in that method, our T-matrix for one defect, and phono3py's Boltzmann equation, with our own sum over the three lowest branches. HSE06 and PBEsol take part of their force constants from r²SCAN, so the three aren't independent. Scattering by free carriers is left out, and for dopants that give them the measured added resistivity is typically four times r²SCAN's. For other impurities r²SCAN's is typically off by a factor of 1.6, either way. Both missed our pass mark of 1.5."], "members": [{"member": "C", "note": "In r²SCAN the guest has moved 1.3 Å off the site of the Zr that it replaces, so it isn't a plain substitution, and is more like an interstitial beside a vacancy.", "r²SCAN": 141.0, "HSE06": 152.0, "PBEsol": 138.0}, {"member": "Si", "note": "In r²SCAN the guest has moved 0.5 Å off the site of the Zr that it replaces, so it isn't a plain substitution.", "r²SCAN": 53.0, "HSE06": 54.0, "PBEsol": 40.0}, {"member": "Ge", "r²SCAN": -7.0, "HSE06": -6.0, "PBEsol": -14.0}, {"member": "Sn", "r²SCAN": -1.0, "HSE06": -1.0, "PBEsol": -5.0}], "agreement": {"margin": 2.0, "all methods": {"on_each_member's_sign": {"agree": 3, "disagree": 0, "too_close_to_tell": 1}, "on_each_pair's_order": {"agree": 6, "disagree": 0}}, "HSE06 against r²SCAN": {"on_each_member's_sign": {"agree": 3, "disagree": 0, "too_close_to_tell": 1}, "on_each_pair's_order": {"agree": 6, "disagree": 0}, "mean_difference": 3.25, "mean_absolute_difference_as_percent_of_the_mean_size": 6.4, "mean_absolute_difference_in_changes_between_members_as_percent_of_their_mean_size": 6.6}, "PBEsol against r²SCAN": {"on_each_member's_sign": {"agree": 3, "disagree": 0, "too_close_to_tell": 1}, "on_each_pair's_order": {"agree": 6, "disagree": 0}, "mean_difference": -6.75, "mean_absolute_difference_as_percent_of_the_mean_size": 13.4, "mean_absolute_difference_in_changes_between_members_as_percent_of_their_mean_size": 6.6}}}]}